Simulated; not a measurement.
{"formula": "Ca8AuZn2", "space_group": "C2/m", "property": "relaxed structure and formation energy", "method": {"name": "r²SCAN", "program": "dft", "known_error": "On alloys and other crystals with few anions or none in our tests, it missed measured formation enthalpies by 0.05 eV per atom and volumes by 1.5% on average. Its competing phases and elements may have used any of our builds. Put on one zero, their energies agreed within 0.13 meV per atom in nine of ten, but about one magnetic run in fifty ended in another state."}, "notes": ["A learned potential took the relaxation's first steps, and DFT finished it. No distortion of lower symmetry was looked for, except any that an order of spins or orbitals brings, so the crystal may be unstable against one.", "In our tests the cohesive energies of 22 transition metals missed by 0.4 eV per atom on average, and a compound carries its elements' errors in proportion.", "The states at the Fermi level are averaged over about 0.1 eV.", "A label such as Ca1 counts that element's sites, in the structure's order.", "The formation energy is relative to fcc Ca, fcc Au and hcp Zn.", "Our list of phases has no other structure of this formula, so none was compared."], "structure": {"cell": {"a": 18.845, "b": 5.273, "c": 7.258, "beta": 106.46}, "sites": [["Ca", "4i", 0.093, 0, 0.4374], ["Ca", "4i", 0.1631, 0, 0.9676], ["Ca", "4i", 0.2914, 0, 0.6821], ["Ca", "4i", 0.4678, 0, 0.2042], ["Au", "2a", 0, 0, 0], ["Zn", "4i", 0.3145, 0, 0.2832]], "relaxed_in": "r²SCAN", "before_relaxation": {"source": "a calculated one from the Alexandria database", "space_group": "C2/m", "cell": {"a": 18.912, "b": 5.274, "c": 7.294, "beta": 106.61}, "sites": [["Ca", "4i", 0.0933, 0, 0.4407], ["Ca", "4i", 0.1628, 0, 0.9683], ["Ca", "4i", 0.2918, 0, 0.6828], ["Ca", "4i", 0.4691, 0, 0.2066], ["Au", "2a", 0, 0, 0], ["Zn", "4i", 0.315, 0, 0.2825]]}}, "values": {"formation_energy_eV_per_atom": -0.236, "energy_above_hull_meV_per_atom": 40, "cohesive_energy_eV_per_atom": 2.33, "band_gap_eV": 0.0, "states_at_fermi_level_per_eV_per_atom": 0.8, "unenhanced_sommerfeld_coefficient_mJ_per_K2_per_mol_of_atoms": 1.9, "density_g_per_cm3": 3.11, "volume_Å3_per_atom": 31.44, "magnetic_order": "antiferromagnetic", "kind_of_order_is_decided_in_this_method": true, "net_moment_μB_per_formula_unit": 0.0, "dimensions_of_bonding": 3, "is_polar": false, "nearest_neighbours_Å": {"Ca–Zn": 3.05, "Ca–Au": 3.15}, "neighbours": {"Ca1": "1 Au at 3.16 Å, 2 Zn at 3.48 Å and 10 Ca at 3.62 to 4.09 Å", "Ca2": "3 Zn (1 at 3.11 and 2 at 3.30 Å), 1 Au at 3.15 Å and 7 Ca at 3.58 to 3.99 Å", "Ca3": "3 Zn (1 at 3.05 and 2 at 3.36 Å) and 8 Ca at 3.59 to 3.75 Å", "Ca4": "1 Zn at 3.10 Å, 2 Au at 3.17 Å and 8 Ca (5 at 3.51 to 3.62 and 3 at 4.09 to 4.12 Å)", "Au": "8 Ca (2 at 3.15, 2 at 3.16 and 4 at 3.17 Å) [cube]", "Zn": "9 Ca at 3.05 to 3.48 Å"}, "lowest_mixture_of_other_formulas": [{"formula": "Ca2Zn", "space_group": "I4/mmm", "share_of_atoms": 0.545, "formation_energy_eV_per_atom": -0.171, "structure_is_by_analogy": true}, {"formula": "Ca5Au2", "space_group": "C2/c", "share_of_atoms": 0.318, "formation_energy_eV_per_atom": -0.573, "structure_is_from": "the Materials Project"}, {"formula": "Ca", "share_of_atoms": 0.136}], "energy_above_that_mixture_meV_per_atom": 40}, "notes_on_the_results": {"notes": ["The hull is built from a list of measured and predicted phases of these elements, in the same method. Most of those were relaxed by a learned potential and then loosely by DFT, which in a few left the potential's cell as it was. Unlike the crystal, the competing phases and elements weren't searched for opposed orders of spins that no one atom holds, which could lower some of them.", "Each spin is spread over several atoms or lies between them. The spin density's absolute value adds up to 1.72 μB per formula unit, and the moments within atomic spheres, without their signs, to 0.27. The state that counts as parallel spins has a net moment of 0.89 μB per formula unit. DFT often gives a metal weak moments that the real one lacks, so this one's may not be real.", "Its bands and formation energy have no values with spin–orbit coupling, since the run with it ended with other moments than the run without, which may or may not be the coupling's doing. Those runs have no gap, with the coupling or without it."]}, "run_times": {"relaxation_and_ground_state": ["The learned potential PET-MAD, first guess at the structure, which DFT may not use (11 atoms): 11 s on 4 vCPUs (AMD EPYC).", "r²SCAN single point, 2 runs (11 atoms): 18 s (120 k-points, light settings) and 25 s (36 k-points, spin-polarised) on 4 vCPUs (AMD EPYC).", "r²SCAN single point, 11 runs: from 8 s (11 atoms, 120 k-points, spin-polarised, light settings) to 59 s (22 atoms, 60 k-points, spin-polarised, light settings) on 16 vCPUs, summing to 5.4 min.", "r²SCAN relaxation (11 atoms, 135 k-points, spin-polarised, 5 steps): 39 s on 16 vCPUs (AMD EPYC).", "r²SCAN single point, 28 runs (spin-polarised): from 59 s (22 atoms, 30 k-points, light settings) to 20 min (22 atoms, 144 k-points) on 4 vCPUs (Intel Xeon), summing to 2.0 h.", "r²SCAN single point with band energies (22 atoms, 144 k-points, bands at 132 k-points, spin-polarised): 7.8 min on 16 vCPUs (Intel Xeon).", "r²SCAN single point with density of states (22 atoms, 36 k-points, 288-point k-mesh for the density of states, spin-polarised): 2.7 min on 16 vCPUs (Intel Xeon).", "r²SCAN+SOC single point with density of states (22 atoms, 36 k-points, 288-point k-mesh for the density of states): 37 min on 16 vCPUs (Intel Xeon).", "Together these used 22 vCPU-hours."]}}